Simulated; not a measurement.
{"material": "amorphous Ge₂Nb₂O₉ on monolayer WSe₂", "family": "amorphous insulators on monolayer channels", "design": {"channel": "WSe2", "host": "Ge", "guest": "Nb", "share": 0.5, "nitrogen": 0}, "what": "one cell of amorphous Ge₂Nb₂O₉", "formula": "Nb16Ge16O72", "method": "Quenched from the melt with the learned potential PET-MAD, which also gave the vibrations, and relaxed with its cell in r²SCAN (our DFT code). The gap with vibrations is from one snapshot, so its difference from the gap at rest is noisy. A gap is at Γ. It passes over one filled level for every 20 anions, and up to as many empty ones that are spread over fewer than ten atoms. Our DFT code is version 0.2.0, and VASP is version 6.6.1, in our patched build r10. PET-MAD gives forces in two ways, as the gradient of its energy and by a quicker direct prediction, which needn't agree with it. This cell was quenched with the gradient, and the glasses in the method's own check against measurements with the direct forces. The optical permittivity is from r²SCAN in VASP.", "check_against_measurements": {"summary": "This method failed its check, against 20 barriers for holes by photoemission on MoS₂ and WS₂ of one or more layers. A change of insulator was 1.31 eV off (root mean square), where 0.5 was allowed and predicting no change gives 1.28. The values were 1.0 eV off, and the worst, one each of TiO₂ and ZnO, 2.5 eV. Three changes of channel on silica were 0.95 eV off, against 0.57. Six conduction edges by internal photoemission were from 0.4 eV too low to 1.4 eV too high. These figures are from before hydrogen was tethered to the anions in the melt. The channel's gap, which the barrier for electrons subtracts, is unchecked, as are the density, the permittivity and the bonds.", "properties": {}}, "caveats": ["By our own rule, a cell is partly crystallised if its cations' strongest Bragg peak is over half a perfect crystal's. Glassy ones have 0.15 to 0.4 of it, and some lie between.", "The hybrid's gaps of these glasses can miss those of real films by about 2 eV either way. Silica's is 9.9 eV against a measured 8.9 (Afanas'ev and Stesmans, 2000)."], "quench_ps": 13.8, "partly_crystallised": false, "density_g_cm3": 3.565, "optical_permittivity_zz": 3.191, "gap_ev": {"r2scan": 3.818, "hse06": 4.9, "dielectric_dependent_pbe0": 6.27, "dielectric_dependent_pbe0_with_vibrations": 5.821}, "cations": {"Ge": {"anions_around": 4.062, "median_bond_angstrom": 1.746}, "Nb": {"anions_around": 5.375, "median_bond_angstrom": 1.923}}, "largest_force_left_ev_angstrom": 0.034, "structure_from_learned_potential": {"lattice_angstrom": [[12.085, 0.0, 0.0], [0.0, 12.085, 0.0], [0.0, 0.0, 12.085]], "sites_fractional": [["O", 0.1504, 0.7088, 0.9625], ["Ge", 0.1425, 0.5511, 0.3421], ["Nb", 0.1552, 0.1251, 0.4809], ["Ge", 0.537, 0.6351, 0.2127], ["O", 0.1317, 0.6855, 0.3934], ["O", 0.6254, 0.1402, 0.7026], ["O", 0.0334, 0.3882, 0.1223], ["Ge", 0.9255, 0.2604, 0.5821], ["Ge", 0.6958, 0.5183, 0.0379], ["O", 0.9157, 0.794, 0.9843], ["O", 0.6756, 0.9905, 0.5229], ["O", 0.5012, 0.9768, 0.1349], ["Ge", 0.5945, 0.904, 0.4413], ["Nb", 0.745, 0.0428, 0.6521], ["O", 0.6602, 0.3684, 0.7366], ["O", 0.008, 0.4985, 0.3277], ["O", 0.8843, 0.9697, 0.681], ["O", 0.8067, 0.1586, 0.7978], ["Nb", 0.418, 0.6978, 0.9612], ["O", 0.9701, 0.6158, 0.1013], ["Nb", 0.6156, 0.1339, 0.0477], ["Ge", 0.2939, 0.4002, 0.7613], ["O", 0.4696, 0.9548, 0.389], ["O", 0.8139, 0.4455, 0.0798], ["O", 0.3625, 0.3837, 0.1762], ["O", 0.5789, 0.7876, 0.5293], ["O", 0.2804, 0.186, 0.5027], ["O", 0.4872, 0.846, 0.8929], ["O", 0.9694, 0.1733, 0.1535], ["Ge", 0.6139, 0.912, 0.8754], ["O", 0.4153, 0.6029, 0.5067], ["O", 0.1436, 0.0787, 0.3311], ["Nb", 0.5676, 0.6348, 0.5065], ["O", 0.9179, 0.0467, 0.9533], ["O", 0.8149, 0.4881, 0.293], ["O", 0.8222, 0.1609, 0.5731], ["O", 0.7094, 0.5557, 0.4921], ["Ge", 0.1303, 0.9572, 0.2533], ["O", 0.3289, 0.8366, 0.0202], ["O", 0.1385, 0.0033, 0.5822], ["O", 0.3208, 0.0607, 0.097], ["O", 0.4314, 0.4182, 0.8117], ["Nb", 0.9981, 0.7607, 0.4318], ["O", 0.4064, 0.5914, 0.2593], ["O", 0.3737, 0.1466, 0.2791], ["O", 0.6349, 0.4491, 0.9302], ["Ge", 0.2864, 0.547, 0.5537], ["O", 0.2573, 0.2607, 0.7728], ["O", 0.0443, 0.8745, 0.3334], ["Ge", 0.0593, 0.2544, 0.0678], ["O", 0.0115, 0.6178, 0.8428], ["O", 0.7443, 0.6351, 0.9635], ["Nb", 0.8495, 0.5115, 0.4427], ["O", 0.35, 0.5732, 0.032], ["O", 0.8755, 0.384, 0.5262], ["O", 0.2696, 0.911, 0.2553], ["O", 0.7504, 0.7332, 0.161], ["O", 0.2073, 0.6327, 0.639], ["O", 0.5249, 0.6246, 0.8773], ["Ge", 0.2606, 0.1795, 0.8922], ["O", 0.0642, 0.9751, 0.1274], ["O", 0.5747, 0.5738, 0.6604], ["O", 0.8507, 0.757, 0.3675], ["O", 0.6592, 0.8848, 0.3147], ["O", 0.7499, 0.1021, 0.108], ["Nb", 0.9309, 0.4867, 0.1739], ["Nb", 0.1673, 0.6538, 0.8001], ["Nb", 0.3408, 0.2352, 0.1424], ["Nb", 0.3917, 0.9674, 0.9911], ["O", 0.1883, 0.5446, 0.205], ["O", 0.039, 0.229, 0.5004], ["Ge", 0.7793, 0.7615, 0.0211], ["O", 0.203, 0.4953, 0.8188], ["O", 0.3485, 0.2487, 0.9842], ["Ge", 0.6802, 0.2383, 0.793], ["O", 0.1056, 0.8147, 0.7549], ["Ge", 0.3245, 0.5229, 0.1644], ["O", 0.6111, 0.5244, 0.1538], ["O", 0.677, 0.9293, 0.7511], ["O", 0.9985, 0.8359, 0.5586], ["Ge", 0.011, 0.6833, 0.974], ["O", 0.1238, 0.1861, 0.9454], ["O", 0.3134, 0.6946, 0.8405], ["Nb", 0.9156, 0.0384, 0.1029], ["O", 0.5188, 0.2108, 0.131], ["O", 0.3119, 0.0444, 0.8761], ["O", 0.51, 0.7213, 0.0995], ["O", 0.0585, 0.0585, 0.7842], ["O", 0.3184, 0.4245, 0.6224], ["O", 0.8554, 0.9322, 0.2026], ["Nb", 0.0429, 0.9344, 0.6875], ["O", 0.5493, 0.0349, 0.9343], ["O", 0.6448, 0.2336, 0.9332], ["O", 0.9757, 0.2689, 0.7178], ["Nb", 0.5643, 0.4899, 0.7943], ["Nb", 0.9614, 0.1721, 0.8441], ["Ge", 0.7806, 0.8284, 0.2656], ["O", 0.9416, 0.6191, 0.4989], ["O", 0.1877, 0.2417, 0.1452], ["O", 0.5863, 0.6608, 0.3473], ["O", 0.9516, 0.2742, 0.9576], ["O", 0.7069, 0.8786, 0.9805], ["O", 0.2264, 0.485, 0.4366], ["Nb", 0.3999, 0.9993, 0.252]]}, "structure_after_r2scan": {"lattice_angstrom": [[12.076, 0.341, 0.149], [0.341, 12.371, 0.317], [0.149, 0.317, 11.866]], "sites_fractional": [["O", 0.1589, 0.7135, 0.9673], ["Ge", 0.1475, 0.548, 0.3514], ["Nb", 0.142, 0.1217, 0.4727], ["Ge", 0.5362, 0.6251, 0.2082], ["O", 0.1393, 0.6824, 0.3901], ["O", 0.6154, 0.135, 0.7069], ["O", 0.0257, 0.3803, 0.1239], ["Ge", 0.9074, 0.2626, 0.5742], ["Ge", 0.7064, 0.5402, 0.0172], ["O", 0.9185, 0.8001, 0.9852], ["O", 0.6718, 0.9942, 0.517], ["O", 0.5056, 0.9716, 0.1296], ["Ge", 0.5982, 0.9056, 0.4434], ["Nb", 0.7384, 0.0472, 0.6448], ["O", 0.6433, 0.3545, 0.7368], ["O", 0.0147, 0.5007, 0.3358], ["O", 0.8816, 0.9789, 0.6675], ["O", 0.7999, 0.1526, 0.7974], ["Nb", 0.4162, 0.6981, 0.9594], ["O", 0.9891, 0.6251, 0.1168], ["Nb", 0.606, 0.1085, 0.0574], ["Ge", 0.3088, 0.4103, 0.7756], ["O", 0.472, 0.9522, 0.3864], ["O", 0.8323, 0.4836, 0.0677], ["O", 0.3548, 0.3693, 0.1659], ["O", 0.5803, 0.7881, 0.5314], ["O", 0.2602, 0.1856, 0.4944], ["O", 0.4936, 0.8434, 0.8932], ["O", 0.9619, 0.1671, 0.1557], ["Ge", 0.613, 0.9147, 0.8722], ["O", 0.4128, 0.6226, 0.503], ["O", 0.1395, 0.0739, 0.3243], ["Nb", 0.5675, 0.6423, 0.5033], ["O", 0.9168, 0.0471, 0.9585], ["O", 0.8212, 0.5027, 0.2923], ["O", 0.8009, 0.1747, 0.568], ["O", 0.72, 0.5794, 0.4947], ["Ge", 0.1304, 0.9518, 0.2577], ["O", 0.3251, 0.8426, 0.0105], ["O", 0.1348, 0.9961, 0.5745], ["O", 0.3197, 0.0548, 0.0945], ["O", 0.4379, 0.4168, 0.8418], ["Nb", 0.0053, 0.754, 0.4445], ["O", 0.4215, 0.5554, 0.2613], ["O", 0.3597, 0.1325, 0.2791], ["O", 0.6769, 0.4614, 0.9075], ["Ge", 0.2942, 0.5582, 0.558], ["O", 0.2623, 0.2787, 0.7698], ["O", 0.0473, 0.8749, 0.3491], ["Ge", 0.0463, 0.2509, 0.0657], ["O", 0.0204, 0.628, 0.8543], ["O", 0.7351, 0.6663, 0.9497], ["Nb", 0.8598, 0.5274, 0.444], ["O", 0.3515, 0.5759, 0.0349], ["O", 0.8672, 0.3926, 0.521], ["O", 0.2721, 0.9039, 0.2594], ["O", 0.7537, 0.7319, 0.1615], ["O", 0.2061, 0.6414, 0.6393], ["O", 0.5249, 0.6159, 0.8832], ["Ge", 0.2561, 0.185, 0.8848], ["O", 0.0656, 0.972, 0.1299], ["O", 0.5705, 0.5683, 0.6571], ["O", 0.8649, 0.7366, 0.3674], ["O", 0.6702, 0.8781, 0.3203], ["O", 0.7436, 0.0892, 0.1191], ["Nb", 0.938, 0.4945, 0.1768], ["Nb", 0.1722, 0.6597, 0.8034], ["Nb", 0.3313, 0.2257, 0.1388], ["Nb", 0.388, 0.9679, 0.9809], ["O", 0.1963, 0.535, 0.2131], ["O", 0.0168, 0.2196, 0.4876], ["Ge", 0.7811, 0.7738, 0.0202], ["O", 0.213, 0.5044, 0.8302], ["O", 0.3456, 0.2391, 0.9782], ["Ge", 0.6663, 0.2256, 0.7984], ["O", 0.1093, 0.8197, 0.7605], ["Ge", 0.3316, 0.5095, 0.1657], ["O", 0.6186, 0.529, 0.1352], ["O", 0.6819, 0.9275, 0.7463], ["O", 0.9978, 0.8254, 0.5721], ["Ge", 0.0205, 0.6924, 0.9842], ["O", 0.1173, 0.1893, 0.9365], ["O", 0.3182, 0.7013, 0.8348], ["Nb", 0.9124, 0.0359, 0.1097], ["O", 0.5116, 0.192, 0.1373], ["O", 0.3061, 0.051, 0.8661], ["O", 0.4958, 0.7221, 0.1043], ["O", 0.0478, 0.0577, 0.7791], ["O", 0.3515, 0.4485, 0.639], ["O", 0.864, 0.9157, 0.2024], ["Nb", 0.04, 0.9354, 0.686], ["O", 0.5403, 0.034, 0.9236], ["O", 0.6319, 0.2179, 0.9412], ["O", 0.9602, 0.2679, 0.7097], ["Nb", 0.5667, 0.4852, 0.7941], ["Nb", 0.9521, 0.1716, 0.8416], ["Ge", 0.7896, 0.8154, 0.2676], ["O", 0.9589, 0.6116, 0.5138], ["O", 0.1788, 0.2324, 0.1383], ["O", 0.5816, 0.659, 0.3409], ["O", 0.9385, 0.2701, 0.9557], ["O", 0.7065, 0.8945, 0.9837], ["O", 0.2316, 0.486, 0.4548], ["Nb", 0.3965, 0.9915, 0.2487]]}, "run_times": ["r²SCAN and HSE06 on the channel in our DFT code, 2 runs (3 to 12 atoms): 24 to 45 s each on 16 vCPUs (AMD EPYC, Intel Xeon).", "melt and quench of the film with PET-MAD, 16 runs (142 atoms): 1,594 to 2,829 s each on 4 vCPUs (AMD EPYC).", "relaxation of the sheet on the film with PET-MAD and D3, 16 runs (178 atoms): 374 to 733 s each on 4 vCPUs (AMD EPYC).", "r²SCAN+rVV10 relaxation of the stack in our DFT code, 16 runs (178 atoms): 95 to 278 s each on 16 vCPUs (AMD EPYC, Intel Xeon).", "melt, quench and vibrations of the glass with PET-MAD, on its energy's gradient, 6 runs (104 atoms): 2,953 to 4,704 s each on 4 vCPUs (AMD EPYC).", "r²SCAN relaxation of the glass in our DFT code, 6 runs (104 atoms): 159 to 666 s each on 16 vCPUs (AMD EPYC).", "levels of the glass in our DFT code, once with HSE06 and twice with dielectric-dependent PBE0, 6 runs (104 atoms): 278 to 628 s each on 16 vCPUs (AMD EPYC, Intel Xeon)."]}